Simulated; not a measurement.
{"material": "amorphous Hf₀.₅Y₀.₅O₁.₀₇N₀.₄₆ on GaN", "family": "amorphous insulators on GaN and silicon carbide", "design": {"channel": "GaN", "host": "Y", "guest": "Hf", "share": 0.5, "nitrogen": 0.3}, "what": "one cell of amorphous Hf₀.₅Y₀.₅O₁.₀₇N₀.₄₆", "formula": "Hf20Y20N18O43", "method": "Quenched from the melt with the learned potential PET-MAD, which also gave the vibrations, and relaxed with its cell in r²SCAN (our DFT code). The gap with vibrations is from one snapshot, so its difference from the gap at rest is noisy. A gap is at Γ. It passes over one filled level for every 20 anions, and up to as many empty ones that are spread over fewer than ten atoms. The optical permittivity is from r²SCAN in VASP.", "check_against_measurements": {"summary": "Barriers for holes were compared with 18 photoemission values from three groups, mostly of simple oxides on GaN. A change of insulator within one group's values was 0.63 eV off, against 1.03 eV for predicting no change, but among the metal oxides alone it was hardly better than predicting no change. Barriers for electrons failed the same check (1.6 eV off, no better than no change), and oxynitrides, the interface's own dipole and the other properties are unchecked.", "properties": {"barrier for holes": {"bar": "missed, with an error in a change of 0.63 eV, where 0.5 was allowed and predicting no change gives 1.03", "least_change_taken_as_resolved": "0.65 eV"}}, "failed": {"barrier for electrons": "an error in a change of 1.63 eV, against a bar of 0.50 and 1.60 for predicting no change"}}, "known_limit": "Against 12 measured cases on GaN and SiC, ten of this method's conduction edges were within about 0.8 eV, as often high as low. MgO's was about 3 eV too low, and that of an oxide of Al and Ti 1.5 eV too high. So a change in the barrier for electrons between insulators was no better than predicting none.", "caveats": ["By our own rule, a cell is partly crystallised if its cations' strongest Bragg peak is over half a perfect crystal's. Glassy ones have 0.15 to 0.4 of it, and some lie between.", "The hybrid's gaps of these glasses can miss those of real films by about 2 eV either way. Silica's is 9.9 eV against a measured 8.9 (Afanas'ev and Stesmans, 2000), and MgO's barriers on GaN are 2.3 eV for holes and 0.1 for electrons, against a measured 1.2 and 2.8 (Supardan and colleagues, 2019)."], "quench_ps": 13.8, "partly_crystallised": false, "density_g_cm3": 7.217, "optical_permittivity_zz": 4.726, "gap_ev": {"r2scan": 3.011, "hse06": 3.791, "dielectric_dependent_pbe0": 4.228, "dielectric_dependent_pbe0_with_vibrations": 3.952}, "cations": {"Hf": {"anions_around": 5.8, "median_bond_angstrom": 2.112}, "Y": {"anions_around": 6.35, "median_bond_angstrom": 2.339}}, "largest_force_left_ev_angstrom": 0.042, "structure_from_learned_potential": {"lattice_angstrom": [[11.317, 0.0, 0.0], [0.0, 11.317, 0.0], [0.0, 0.0, 11.317]], "sites_fractional": [["O", 0.8841, 0.8862, 0.5448], ["Hf", 0.001, 0.8431, 0.4219], ["Hf", 0.8452, 0.2878, 0.1289], ["Hf", 0.7925, 0.7362, 0.9642], ["O", 0.369, 0.6993, 0.7055], ["O", 0.6442, 0.6297, 0.9598], ["O", 0.152, 0.883, 0.1514], ["Hf", 0.3468, 0.3019, 0.2875], ["Hf", 0.2341, 0.0591, 0.7841], ["Y", 0.0734, 0.0449, 0.2329], ["O", 0.5735, 0.8913, 0.6794], ["N", 0.8251, 0.3441, 0.9594], ["Hf", 0.1092, 0.2262, 0.9639], ["Y", 0.9872, 0.4997, 0.9516], ["O", 0.8898, 0.6263, 0.0877], ["O", 0.7204, 0.7298, 0.6411], ["O", 0.038, 0.3386, 0.8427], ["O", 0.1263, 0.6314, 0.0274], ["Hf", 0.3807, 0.1911, 0.5981], ["N", 0.5173, 0.1114, 0.9874], ["Y", 0.3798, 0.071, 0.1128], ["Hf", 0.5862, 0.7751, 0.5185], ["O", 0.4843, 0.1267, 0.7457], ["O", 0.2352, 0.1807, 0.1992], ["N", 0.7069, 0.8745, 0.8733], ["Y", 0.9527, 0.6552, 0.6713], ["O", 0.1443, 0.3934, 0.0509], ["Y", 0.8949, 0.3423, 0.4522], ["O", 0.7694, 0.1134, 0.0918], ["Hf", 0.4127, 0.5135, 0.6481], ["N", 0.0592, 0.0915, 0.8374], ["O", 0.0439, 0.2113, 0.3626], ["Y", 0.5058, 0.7702, 0.1058], ["O", 0.7674, 0.0711, 0.6328], ["O", 0.3124, 0.4698, 0.7968], ["N", 0.2961, 0.0195, 0.6115], ["N", 0.9004, 0.9491, 0.2943], ["Hf", 0.0872, 0.3205, 0.2245], ["O", 0.3032, 0.2028, 0.4403], ["O", 0.8517, 0.5986, 0.8394], ["N", 0.4209, 0.9121, 0.2212], ["Y", 0.2561, 0.6569, 0.8667], ["Y", 0.1351, 0.4057, 0.6816], ["O", 0.782, 0.1992, 0.3636], ["Y", 0.5394, 0.484, 0.0671], ["N", 0.2092, 0.8712, 0.7946], ["Hf", 0.6534, 0.2197, 0.9913], ["O", 0.2758, 0.1514, 0.9423], ["O", 0.5618, 0.1612, 0.5057], ["Hf", 0.8093, 0.9463, 0.1391], ["O", 0.4805, 0.1658, 0.2657], ["N", 0.9921, 0.6931, 0.3166], ["Y", 0.9001, 0.2137, 0.7713], ["N", 0.9284, 0.8551, 0.0437], ["O", 0.259, 0.495, 0.5559], ["N", 0.0075, 0.1912, 0.1047], ["O", 0.3827, 0.384, 0.1242], ["N", 0.7198, 0.4357, 0.3892], ["N", 0.6596, 0.3245, 0.153], ["Hf", 0.0411, 0.7395, 0.1451], ["N", 0.3814, 0.6157, 0.0227], ["N", 0.2152, 0.426, 0.2938], ["O", 0.9194, 0.8191, 0.7726], ["O", 0.5603, 0.6032, 0.2152], ["O", 0.2253, 0.6569, 0.2477], ["Hf", 0.6298, 0.2826, 0.3229], ["Y", 0.7815, 0.0247, 0.4395], ["Y", 0.7103, 0.464, 0.8192], ["Y", 0.1319, 0.1281, 0.5134], ["N", 0.9325, 0.4096, 0.2433], ["Hf", 0.2595, 0.527, 0.1254], ["Y", 0.4609, 0.0142, 0.3972], ["O", 0.5671, 0.3602, 0.9109], ["Hf", 0.7683, 0.8901, 0.7003], ["O", 0.493, 0.6146, 0.5157], ["Hf", 0.5609, 0.9953, 0.8591], ["O", 0.4822, 0.387, 0.3691], ["O", 0.5615, 0.5508, 0.7402], ["Hf", 0.6385, 0.198, 0.6651], ["Y", 0.2728, 0.8286, 0.3086], ["O", 0.7567, 0.3287, 0.6784], ["Hf", 0.5786, 0.5419, 0.3787], ["N", 0.2488, 0.2356, 0.7067], ["O", 0.7031, 0.1401, 0.8318], ["O", 0.9976, 0.2492, 0.6036], ["O", 0.6864, 0.688, 0.4006], ["O", 0.9958, 0.5011, 0.542], ["O", 0.4652, 0.8632, 0.9292], ["Y", 0.1399, 0.5671, 0.4163], ["O", 0.4798, 0.3374, 0.6598], ["O", 0.6241, 0.9233, 0.4257], ["O", 0.3975, 0.8322, 0.4777], ["Y", 0.037, 0.9048, 0.8874], ["Y", 0.8278, 0.5862, 0.272], ["Hf", 0.2696, 0.8353, 0.6201], ["N", 0.1395, 0.9571, 0.4026], ["O", 0.1239, 0.7458, 0.5441], ["Y", 0.5505, 0.7276, 0.8061], ["O", 0.7006, 0.8107, 0.1188], ["O", 0.086, 0.5769, 0.7841], ["Y", 0.3927, 0.2963, 0.8537]]}, "structure_after_r2scan": {"lattice_angstrom": [[11.483, 0.197, -0.019], [0.197, 11.213, 0.118], [-0.019, 0.118, 11.241]], "sites_fractional": [["O", 0.8811, 0.8683, 0.5489], ["Hf", 0.999, 0.8396, 0.4232], ["Hf", 0.8436, 0.2895, 0.1299], ["Hf", 0.7961, 0.7377, 0.959], ["O", 0.365, 0.7026, 0.7021], ["O", 0.647, 0.6349, 0.9576], ["O", 0.1458, 0.8809, 0.1571], ["Hf", 0.3483, 0.2995, 0.2824], ["Hf", 0.2353, 0.0537, 0.7889], ["Y", 0.0721, 0.0457, 0.2364], ["O", 0.571, 0.8965, 0.6817], ["N", 0.8231, 0.3459, 0.9573], ["Hf", 0.1129, 0.2262, 0.9656], ["Y", 0.9878, 0.5004, 0.9506], ["O", 0.8958, 0.6268, 0.0847], ["O", 0.7116, 0.7257, 0.6482], ["O", 0.0363, 0.3386, 0.8422], ["O", 0.127, 0.6319, 0.0245], ["Hf", 0.3796, 0.1942, 0.6017], ["N", 0.517, 0.1232, 0.9828], ["Y", 0.3856, 0.0712, 0.1107], ["Hf", 0.5833, 0.7712, 0.5203], ["O", 0.4899, 0.1313, 0.7404], ["O", 0.2373, 0.1791, 0.1967], ["N", 0.7032, 0.8789, 0.8757], ["Y", 0.9538, 0.6583, 0.6678], ["O", 0.1462, 0.393, 0.0475], ["Y", 0.8938, 0.3402, 0.453], ["O", 0.7762, 0.1112, 0.0884], ["Hf", 0.4114, 0.5167, 0.6503], ["N", 0.0637, 0.0916, 0.8396], ["O", 0.048, 0.2125, 0.3625], ["Y", 0.5151, 0.7723, 0.1068], ["O", 0.7665, 0.0672, 0.6321], ["O", 0.3129, 0.4708, 0.7996], ["N", 0.3, 0.0204, 0.6166], ["N", 0.9025, 0.9526, 0.2989], ["Hf", 0.0859, 0.3232, 0.2229], ["O", 0.3092, 0.1985, 0.4382], ["O", 0.8527, 0.5963, 0.8367], ["N", 0.4232, 0.909, 0.2235], ["Y", 0.2531, 0.66, 0.8638], ["Y", 0.1389, 0.409, 0.6863], ["O", 0.7868, 0.1983, 0.3594], ["Y", 0.5372, 0.4845, 0.0644], ["N", 0.2018, 0.8665, 0.7899], ["Hf", 0.6569, 0.2214, 0.9909], ["O", 0.2768, 0.1439, 0.9444], ["O", 0.5724, 0.1651, 0.4974], ["Hf", 0.8128, 0.943, 0.1426], ["O", 0.4826, 0.1635, 0.2629], ["N", 0.9836, 0.6913, 0.3187], ["Y", 0.9008, 0.2158, 0.7734], ["N", 0.9298, 0.8553, 0.0455], ["O", 0.2605, 0.4915, 0.5559], ["N", 0.0099, 0.1954, 0.1045], ["O", 0.3818, 0.3812, 0.1153], ["N", 0.7164, 0.4312, 0.3922], ["N", 0.6595, 0.322, 0.1523], ["Hf", 0.0416, 0.735, 0.1485], ["N", 0.3812, 0.6236, 0.0294], ["N", 0.2138, 0.4248, 0.289], ["O", 0.908, 0.8143, 0.7855], ["O", 0.5817, 0.6009, 0.2092], ["O", 0.2158, 0.6565, 0.2479], ["Hf", 0.6299, 0.2794, 0.3254], ["Y", 0.7764, 0.0239, 0.4414], ["Y", 0.7115, 0.4693, 0.817], ["Y", 0.1356, 0.128, 0.5141], ["N", 0.929, 0.4108, 0.2413], ["Hf", 0.2581, 0.5279, 0.1226], ["Y", 0.4583, 0.0149, 0.3994], ["O", 0.5687, 0.3649, 0.9084], ["Hf", 0.7612, 0.888, 0.7007], ["O", 0.4921, 0.612, 0.5149], ["Hf", 0.5611, 0.0008, 0.8583], ["O", 0.4805, 0.3914, 0.3568], ["O", 0.5535, 0.554, 0.7463], ["Hf", 0.6401, 0.2056, 0.6611], ["Y", 0.2747, 0.8261, 0.3048], ["O", 0.7574, 0.332, 0.674], ["Hf", 0.5777, 0.5399, 0.3772], ["N", 0.2533, 0.2372, 0.7137], ["O", 0.7037, 0.145, 0.8287], ["O", 0.9958, 0.24, 0.6035], ["O", 0.6816, 0.6859, 0.4027], ["O", 0.9981, 0.4969, 0.546], ["O", 0.4631, 0.8752, 0.9318], ["Y", 0.1365, 0.563, 0.4172], ["O", 0.4814, 0.3398, 0.6546], ["O", 0.6229, 0.9224, 0.4305], ["O", 0.3958, 0.8325, 0.4779], ["Y", 0.0334, 0.9041, 0.8856], ["Y", 0.8175, 0.5925, 0.265], ["Hf", 0.2628, 0.8385, 0.6124], ["N", 0.1415, 0.9508, 0.4125], ["O", 0.1189, 0.7375, 0.5453], ["Y", 0.5448, 0.7319, 0.8088], ["O", 0.7089, 0.806, 0.1241], ["O", 0.0867, 0.5805, 0.7851], ["Y", 0.3985, 0.291, 0.8612]]}, "run_times": ["r²SCAN and HSE06 on the channel's crystal in our DFT code (4 atoms): 11 s on 16 vCPUs (Intel Xeon).", "melt, quench and vibrations of the glass with PET-MAD, 6 runs (101 atoms): 1,711 to 2,421 s each on 4 vCPUs (AMD EPYC).", "r²SCAN relaxation of the glass in our DFT code, 6 runs (101 atoms): 161 to 929 s each on 16 vCPUs (AMD EPYC, Intel Xeon).", "levels of the glass in our DFT code, once with HSE06 and twice with dielectric-dependent PBE0, 6 runs (101 atoms): 604 to 1,437 s each on 16 vCPUs (AMD EPYC, Intel Xeon).", "melt and quench of the insulator on the channel with PET-MAD, 10 runs (282 atoms): 1,095 to 2,235 s each on 16 vCPUs (AMD EPYC, Intel Xeon).", "r²SCAN relaxation of the stack in our DFT code, 10 runs (372 atoms): 443 to 841 s each on 16 vCPUs (AMD EPYC, Intel Xeon)."]}